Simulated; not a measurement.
{"formula": "AlGePo", "space_group": "R-3m", "property": "refractive index and optical absorption", "method": {"name": "r²SCAN with spin–orbit coupling, by independent particles, with the shift that would give HSE06's gap without the coupling, and without excitons, local fields or phonons", "program": "dft"}, "notes": ["Optical spectrum by independent particles, in the DFT code with r²SCAN and spin–orbit coupling, on the structure that r²SCAN+rVV10 relaxed, without excitons, local fields or phonons. Each transition is smeared by 0.1 eV, which limits how well an onset is placed.", "The remaining notes are on the crystal's structure and ground state.", "Nearly all the compounds of Po from which the hull is built are copies of like elements' compounds, so a missing competing phase is likelier than usual.", "Without spin–orbit coupling, the gap in r²SCAN+rVV10 of a compound of Pb, Bi or Po can be far wider than the real one, as it is in PbTe and Bi₂Te₃.", "With spin–orbit coupling a gap in r²SCAN+rVV10 is usually too narrow, so it needn't be nearer the real one than the gap without."], "caution": "Some of these results are doubtful; see the notes after them.", "values": {"refractive_index_at_589_nm": null, "onset_of_direct_absorption_at_1_per_μm_eV": null}, "structure": {"cell": {"a": 4.13, "c": 36.043}, "sites": [["Al", "6c", 0, 0, 0.2458], ["Ge", "6c", 0, 0, 0.1777], ["Po", "6c", 0, 0, 0.3831]], "relaxed_in": "r²SCAN+rVV10", "starting_structure": "a calculated one, made by putting other elements into a structure from the Materials Project or the Crystallography Open Database, with its cell estimated from like compounds, by learned potentials and a fit to DFT's volumes"}, "ground_state": {"method": "r²SCAN+rVV10", "program": "dft", "energy_above_hull_meV_per_atom": 0, "magnetic_order": "none"}, "notes_on_the_results": {"notes": ["Since the unshifted direct gap with the coupling is so narrow, none of the figures in these notes is given as a value.", "Every transition is moved up by 0.30 eV, which without the coupling would make the least direct gap 0.61 eV, as in HSE06. The coupling narrows r²SCAN's least direct gap by 0.24 eV, to 0.07 eV, which the shift makes 0.37 eV. It narrows r²SCAN's band gap by 0.24 eV, and the same change turns the 0.61 eV in HSE06 into 0.37 eV.", "Averaged over polarisations, absorption reaches 1 per μm (10⁴ cm⁻¹) at 0.37 eV, which is at the band gap of 0.37 eV, and 10 per μm at 2.07 eV. At 589 nm (2.10 eV) it is 11 per μm. The value at 589 nm is rough: near that height above the edge, a sum on this k-mesh without the coupling is up to 30% off the converged absorption. The absorption that is given below without the coupling is the converged one.", "Up to 7 eV, the mean ε₂, smoothed by 0.1 eV, has a peak of 20 at 4.4 eV.", "With the ions held, the mean permittivity is 12.70 in the static limit, for a long-wave index of 3.56 and a birefringence of 0.055. At 589 nm the mean refractive index is 3.86 (3.97 across c and 3.63 along c), with a birefringence of 0.340. That photon's energy lies above the direct gap, so the index there is the real part of a complex one, and can change fast with the wavelength. The mean index rises by 0.4295 from 656 to 486 nm, for an Abbe number of 6.6, which doesn't count, since the crystal absorbs at or near those wavelengths.", "Sunlight (AM1.5G) offers 67.3 mA/cm² above the band gap of 0.37 eV, of which a film 500 nm thick on a mirror, with no reflection at its front, absorbs 54.7. With only the radiative loss of a perfect absorber with that gap, the film's efficiency would be 6.4%.", "Without the coupling, by the same functional and shift, absorption would reach 1 per μm at 1.24 eV, which is 0.63 eV above its band gap of 0.61 eV; at 589 nm the absorption would be 6.7 per μm and the index 3.56; the film's efficiency would be 13.0%.", "Local fields would lower the index and the absorption most for light polarised perpendicular to its layers. The shift exceeds the unshifted direct gap with the coupling, so the strength of the absorption near the edge is uncertain. With the coupling the unshifted direct gap is under 0.15 eV. In this sum one k-point at so narrow a gap stands for its whole cell of the mesh, or is missed, so the absorption near the edge and the permittivity can be out several times over."], "on_the_method": {"known_error": "Our tests don't cover a spectrum that fails its checks."}}, "run_times": {"this_property": ["r²SCAN single point, 2 runs (6 atoms): 5 s (64 k-points) and 9 s (256 k-points) on 4 vCPUs (Intel Xeon 6975P-C).", "r²SCAN single point with band energies (6 atoms, 128 k-points, bands at 89 k-points): 2 s on one H100 GPU.", "r²SCAN single point with band energies (6 atoms, 128 k-points, bands at 3 k-points): 6 s on 4 vCPUs (AMD EPYC).", "HSE06 single point with band energies, 2 runs (6 atoms, 100 k-points): 36 s (bands at 3 k-points) and 37 s (bands at 2 k-points) on 16 vCPUs (Intel Xeon).", "r²SCAN+SOC single point with band energies (6 atoms, 100 k-points, with a search for the band edges over many further k-points): 25 s on 16 vCPUs (AMD EPYC).", "r²SCAN+SOC ground state and band symmetries (6 atoms, 6×6×6 k-mesh): 21 s on 16 vCPUs (AMD EPYC).", "r²SCAN+SOC single point with independent-particle optics (6 atoms, 128 k-points, 8,192-point k-mesh for the optics, 64 empty bands): 19 min on 16 vCPUs (AMD EPYC).", "r²SCAN single point with independent-particle optics (6 atoms, 128 k-points, 8,192-point k-mesh for the optics, 32 empty bands): 73 s on 16 vCPUs (AMD EPYC).", "r²SCAN single point with independent-particle optics (6 atoms, 196 k-points, 32 empty bands, k·p interpolation between the k-points): 1.7 min on 4 vCPUs (AMD EPYC).", "Together these used 6.1 vCPU-hours and 2 s of an H100."]}}